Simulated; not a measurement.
{"formula": "CaSiO3", "space_group": "P2_1/c", "property": "point defect", "of": {"defect": "P on Si's site", "site": ["Si", "4e", 0.2306, 0.1584, 0.9075]}, "method": {"name": "HSE06 supercell at one k-point, with the atoms held where r²SCAN left them after a search in PBEsol, and corrected for its size", "program": "VASP 6.6.1, with our DFT code for the band gap and the permittivities, and pydefect 0.10.1 for the correction", "known_error": "Twenty donors' levels were 0.13 eV from measured ones on average, but the eight deeper than 0.1 eV were 0.3 off and the worst 1.2."}, "notes": ["Only the nearest neighbours are listed, so longer bonds may be left out.", "The remaining notes are on the crystal's structure and ground state.", "The gap in r²SCAN is typically 20 to 30% too narrow, by our tests."], "caution": "Some of these results are doubtful; see the notes after them.", "values": {"host_band_gap_eV": 6.71, "stable_charges": [1, -1], "transition_levels": [{"charges": "+1/-1", "above_valence_band_eV": 5.23, "below_conduction_band_eV": 1.48}]}, "structure": {"cell": {"a": 7.075, "b": 7.32, "c": 15.417, "beta": 95.51}, "sites": [["Ca", "4e", 0.0289, 0.1246, 0.2527], ["Ca", "4e", 0.2601, 0.6266, 0.5998], ["Ca", "4e", 0.2632, 0.1218, 0.602], ["Si", "4e", 0.2306, 0.1584, 0.9075], ["Si", "4e", 0.2306, 0.5924, 0.9076], ["Si", "4e", 0.4434, 0.6238, 0.3015], ["O", "4e", 0.0346, 0.6392, 0.8494], ["O", "4e", 0.0358, 0.1124, 0.8479], ["O", "4e", 0.2337, 0.1223, 0.0092], ["O", "4e", 0.2369, 0.6278, 0.0099], ["O", "4e", 0.2725, 0.1242, 0.39], ["O", "4e", 0.2997, 0.6238, 0.2144], ["O", "4e", 0.3299, 0.1253, 0.201], ["O", "4e", 0.4063, 0.6967, 0.8644], ["O", "4e", 0.4076, 0.0556, 0.8642]], "relaxed_in": "r²SCAN", "starting_structure": "a measured one from the Crystallography Open Database"}, "ground_state": {"method": "r²SCAN", "program": "our DFT code", "energy_above_hull_meV_per_atom": 0, "magnetic_order": "none"}, "notes_on_the_results": {"notes": ["Charges from +1 to −1 were calculated, in a supercell of 120 atoms whose images lie 10.2 Å apart. There, at one mean-value k-point, away from Γ, VASP relaxed 14 defect structures with PBEsol, and then, with r²SCAN, the best at each charge that the defect held. A relaxation stops, often at its first step in the second functional, once it is predicted to gain under 4 meV more in the first or 8 meV in the second, and that gain is counted. One that runs out of steps may have up to 50 meV left. The size correction (after Kumagai and Oba) uses a static permittivity of 6.8 to 7.3 by axis. Of three sites it is on the one that is lowest at a charge of +1, by 0.13 and 0.14 eV in PBEsol. Its other charges were started only there, and on another site its levels may differ.", "VASP then ran HSE06 on four of the defect's structures and on the perfect cell, with the atoms held. Those are the states that were stable in r²SCAN or might become so, and the hybrid hasn't tested any other charge. The valence-band top is the perfect cell's highest level, moved by r²SCAN's step from its k-point to the true top, and the gap of 6.7 eV is HSE06's by our DFT code.", "As the Fermi level rises through the gap, the defect's charge goes from +1 to −1. (+1/−1) lies 5.23 eV above the valence-band top and 1.48 eV below the conduction-band bottom. It takes more than one electron at once (negative U), and there the charge 0 lies 1.13 eV higher.", "Counting from the valence-band top, the study from r²SCAN's energies, in the same gap, has (+1/−1) at 5.16 eV.", "At a charge of +1, it has 4 O at 1.50 to 1.57 Å, where Si had 4 O at 1.59 to 1.66 Å. At a charge of −1, it has 3 O at 1.54 to 1.67 Å, where Si had 4 O at 1.59 to 1.66 Å (of which 1 O is now 2.98 Å away), and lies 1.3 Å off the site.", "HSE06 often makes so wide a gap too narrow, by a few tenths of an eV or, in the widest, by over 2 eV, so levels may lie further from one edge or both than is given, and one just inside the true gap may be missed."]}, "run_times": {"this_property": ["Our DFT code, r²SCAN single point (60 atoms, 18 k-points): 12 s on 16 vCPUs (AMD EPYC).", "Our DFT code, HSE06 single point with band energies (60 atoms, 8 k-points, bands at 1 k-point): 2.9 min on 32 vCPUs (AMD EPYC).", "Our DFT code, r²SCAN single point with band energies (60 atoms, 24 k-points, bands at 4 k-points): 21 s on 16 vCPUs (AMD EPYC).", "Our DFT code, r²SCAN DFPT Γ-point phonons, permittivity and Born charges with their ground state (60 atoms, 18 k-points, further k-points of its own for the field's response): 5.3 min on 16 vCPUs (AMD EPYC).", "pydefect, finite-size charge corrections, 20 runs: 2 to 4 s each on 4 vCPUs, summing to 55 s.", "Its runs, timed or not, include those on the perfect crystal, and the semilocal search for the defect's structures."]}}